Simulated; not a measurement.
{"formula": "NaAlGe", "space_group": "P4/nmm", "property": "the elastic constants, and the bulk, shear and Young's moduli, in a hybrid", "method": {"name": "small strains in a hybrid, starting from the crystal as relaxed in PBE0", "program": "dft", "run_in": "PBE0", "as_run": ["The DFT code strained the relaxed crystal in PBE0. Its stresses are corrected for a coarse k-mesh by runs of r²SCAN. r²SCAN has next to no gap there, so a second coarse mesh checks that correction. With unscreened exchange a metal's shear constants may be further off."], "in_general": "The crystal is strained slightly along each independent direction, in the hybrid that relaxed it and its own magnetic order. Each cell's atoms are relaxed on a coarse k-mesh, and r²SCAN's change of stress on a fine one corrects for that, except in a magnetic or correlated insulator, or where a strain nearly closes r²SCAN's gap. The moduli are Hill's means at 0 K. The DFT code relaxes the crystal and each strained cell's atoms, and gives the stresses. Our own scripts combine them and fit the constants.", "caveats": ["Those differ slightly, which adds to the error of any difference between the runs, and can by itself fail a check."]}, "caution": "Some of these results are doubtful; see the notes after them.", "values": {"bulk_modulus_in_GPa": 41, "shear_modulus_in_GPa": 24, "Young's_modulus_in_GPa": 60}, "structure": {"origin_choice": 2, "cell": {"a": 4.158, "c": 7.369}, "sites": [["Na", "2c", 0.25, 0.25, 0.3621], ["Al", "2a", 0.75, 0.25, 0], ["Ge", "2c", 0.25, 0.25, 0.7872]], "relaxed_in": "PBE0", "starting_structure": "a measured one from the Crystallography Open Database"}, "notes_on_the_results": {"notes": ["The DFT code strained the relaxed crystal in PBE0. Its stresses are corrected for a coarse k-mesh by runs of r²SCAN. r²SCAN has next to no gap there, so a second coarse mesh checks that correction. With unscreened exchange a metal's shear constants may be further off.", "Elastic constants in GPa (atoms relaxed under strains of about 2%, x along a and y in the plane of a and b): C₁₁ = 115, C₁₂ = 3.0, C₁₃ = 17.9, C₃₃ = 66.3, C₄₄ = 15.2, C₆₆ = 17.4.", "A polycrystal, by Hill's mean: bulk modulus 40.9 GPa, shear modulus 23.8 GPa, Young's modulus 59.8 GPa, Poisson's ratio 0.26.", "With 128 k-points on the coarse mesh in place of 108, the bulk and shear moduli are 41.1 and 25.1 GPa, and single strains' stiffnesses move by up to 20%.", "Held at PBE0's lattice and not its own, and with its atoms relaxed, r²SCAN gives a bulk modulus of 40.4 GPa and a shear modulus of 26.0 GPa."], "on_the_method": {"caveats": ["With 128 k-points on the coarse mesh in place of 108, the bulk and shear moduli are 41.1 and 25.1 GPa, and single strains' stiffnesses move by up to 20%."]}}, "run_times": {"this_calculation": ["r²SCAN relaxation in a fixed cell for the elastic constants, 5 runs (6 atoms, 2,304 k-points): from 24 s (4 steps) to 96 s (5 steps) on 16 vCPUs (AMD EPYC), summing to 3.7 min.", "PBE0 relaxation in a fixed cell for the elastic constants, 2 runs (6 atoms, 108 k-points): 41 s (6 steps) and 80 s (10 steps) on 16 vCPUs (AMD EPYC).", "PBE0 relaxation in a fixed cell for the elastic constants, 2 runs (6 atoms, 108 k-points): 32 s (2 steps) and 42 s (3 steps) on 16 vCPUs (AMD EPYC).", "r²SCAN single point for the elastic constants, 8 runs (6 atoms): from 6 s (108 k-points) to 7 s (128 k-points) on 4 vCPUs (AMD EPYC), summing to 54 s.", "r²SCAN single point for the elastic constants, 4 runs (6 atoms, 2,304 k-points): 6 to 16 s each on 16 vCPUs (AMD EPYC), summing to 39 s.", "PBE0 single point for the elastic constants, 2 runs (6 atoms, 128 k-points): 12 to 26 s each on 16 vCPUs (AMD EPYC).", "PBE0 single point for the elastic constants, 2 runs (6 atoms, 128 k-points): 25 to 26 s each on 16 vCPUs (AMD EPYC).", "Together these used 2.5 vCPU-hours."]}}